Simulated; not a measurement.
{"formula": "AcHBr2", "space_group": "P6_3/mmc", "property": "relaxed structure and formation energy", "method": {"name": "r²SCAN+rVV10", "program": "dft", "known_error": "On layered crystals in our tests, it missed measured formation enthalpies by 0.08 eV per atom and volumes by 1.9% on average."}, "notes": ["A learned potential took the relaxation's first steps, and DFT finished it. No distortion of lower symmetry was looked for, except any that an order of spins or orbitals brings, so the crystal may be unstable against one.", "The values with spin–orbit coupling rest on a further run, with no atom moved. All the others leave it out.", "The hull is built from a list of measured and predicted phases of these elements, in the same method. Most of those were relaxed by a learned potential and then loosely by DFT, which in a few left the potential's cell as it was.", "The formation energy leaves out zero-point energy, which matters with so much hydrogen.", "The formation energy is relative to fcc Ac, H₂ molecules and solid Br₂.", "Our list of phases has no other structure of this formula, so none was compared.", "Actinium has no stable isotope, so this crystal is radioactive.", "The gap of a halide in r²SCAN+rVV10 is typically 25 to 35% too narrow, by our tests."], "structure": {"cell": {"a": 4.277, "c": 14.003}, "sites": [["Ac", "2b", 0, 0, 0.25], ["H", "2c", "1/3", "2/3", 0.25], ["Br", "4f", "1/3", "2/3", 0.6082]], "relaxed_in": "r²SCAN+rVV10", "before_relaxation": {"source": "a guess, made by putting other elements into another crystal's structure, and relaxing or resizing it with learned potentials", "space_group": "P6_3/mmc", "cell": {"a": 4.286, "c": 15.073}, "sites": [["Ac", "2b", 0, 0, 0.25], ["H", "2c", "1/3", "2/3", 0.25], ["Br", "4f", "1/3", "2/3", 0.6176]]}}, "values": {"formation_energy_eV_per_atom": -1.85, "energy_above_hull_meV_per_atom": 0, "cohesive_energy_eV_per_atom": 4.13, "band_gap_eV": 4.73, "gap_is_direct": true, "least_direct_gap_eV": 4.73, "density_g_per_cm3": 5.81, "volume_Å3_per_atom": 27.73, "magnetic_order": "none", "formation_energy_with_spin_orbit_eV_per_atom": -1.845, "band_gap_with_spin_orbit_eV": 4.72, "least_direct_gap_with_spin_orbit_eV": 4.72, "dimensions_of_bonding": 2, "is_polar": false, "nearest_neighbours_Å": {"Ac–H": 2.47, "Ac–Br": 3.17}, "neighbours": {"Ac": "3 H at 2.47 Å and 6 Br at 3.17 Å", "H": "3 Ac at 2.47 Å", "Br": "3 Ac at 3.17 Å"}, "lowest_mixture_of_other_formulas": [{"formula": "AcBr3", "space_group": "P6_3/m", "share_of_atoms": 0.5, "formation_energy_eV_per_atom": -2.394, "structure_is_from": "the Materials Project"}, {"formula": "AcH2Br", "space_group": "R-3m", "share_of_atoms": 0.5, "formation_energy_eV_per_atom": -1.284, "structure_is_by_analogy": true}], "energy_above_that_mixture_meV_per_atom": -12}, "notes_on_the_results": {"notes": ["Through its 3 H and 6 Br, Ac shares faces with 6 Ac.", "The strongest bonds, judged by their lengths, form layers, and the shortest contact between those is Br–Br at 3.91 Å.", "No moments survive from a start with parallel spins.", "The band gap is direct, at Γ."]}, "run_times": {"relaxation_and_ground_state": ["The learned potential PET-MAD, first guess at the structure, which DFT may not use (8 atoms): 12 s on 4 vCPUs (AMD EPYC).", "r²SCAN+rVV10 single point, 2 runs (8 atoms): 12 s (50 k-points) and 41 s (54 k-points, spin-polarised) on 4 vCPUs (Intel Xeon).", "r²SCAN+rVV10 relaxation, 2 runs (8 atoms, 54 k-points): 28 s (2 steps) and 79 s (9 steps) on 4 vCPUs (Intel Xeon).", "r²SCAN+rVV10 relaxation (8 atoms, 243 k-points, 4 steps): 15 s on 16 vCPUs (Intel Xeon).", "r²SCAN+rVV10 single point with band energies, 2 runs (8 atoms, 54 k-points): 13 s (bands at 3 k-points) and 19 s (bands at 46 k-points) on 4 vCPUs (Intel Xeon).", "r²SCAN+rVV10+SOC single point with band energies (8 atoms, 50 k-points, bands at 9 k-points): 25 s on 16 vCPUs (Intel Xeon).", "Together these used 24 vCPU-minutes."]}}